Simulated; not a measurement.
{"formula": "Sr2MgPd2", "space_group": "Fdd2", "property": "optical response and colour of a metal", "method": {"name": "r²SCAN", "program": "dft", "known_error": "In our tests on 21 metals, its reflectance near 633 nm missed the measured one by 4 percentage points in the median, but by 19 to 28 in copper, TiN and AuAl₂, and in an earlier test by 38 in VN."}, "notes": ["The spectrum is that of independent particles, without local fields or spin–orbit coupling. The free electrons' damping isn't calculated, but taken as 0.1 eV. The transitions between bands are smeared by 0.1 eV, and their lifetimes, which would smooth peaks and dips, are left out.", "A reflectance is a flat surface's at normal incidence, and the colour is that of its mirror reflection in daylight. They and ε are means over polarisations. The film is free-standing and has that mean ε, and the sunlight is AM1.5G. The sphere is far smaller than the wavelength, and a value for a range is a mean over photon energy.", "The lowest plasmon is taken as the first energy at which ε₁ rises through zero with an ε₂ under 2, or under 5 if that zero is sharp. The strongest peak of energy loss can lie far higher."], "caution": "The crystal's structure or ground state is in some doubt; see the notes after the results.", "values": {"unscreened_plasma_energy_of_free_electrons_eV": 3.28, "least_unscreened_plasma_energy_over_polarisations_eV": 3.02, "polarisation_of_plasmon_and_onset": "along a", "lowest_plasmon_eV": 6.53, "interband_onset_eV": null, "reflectance_percent": {"450 nm": 39, "550 nm": 60, "633 nm": 66, "650 nm": 66}, "permittivity_at_633_nm": {"ε1": -8.5, "ε2": 9.3}, "interband_ε2": {"0.5 eV": 75, "0.75 eV": 52, "1 eV": 38, "1.25 eV": 24, "1.5 eV": 15, "2 eV": 8.6, "3 eV": 6.5, "5 eV": 3.3}, "plasmonic_quality_−ε1/ε2_at_633_nm": 0.91, "colour_CIELAB": {"L*": 81, "a*": 0, "b*": 20, "C*": 20}, "sunlight_absorbed_by_an_opaque_piece_percent": 38, "daylight_through_a_10_nm_film_percent": 49, "width_of_hyperbolic_range_eV": 0.0, "absorption_of_a_small_sphere_in_water_um2_per_um3": {"400 to 700 nm": 36, "700 to 1350 nm": 5.8}, "mean_interband_ε2_from_800_to_2500_nm": 38}, "structure": {"cell": {"a": 10.529, "b": 16.262, "c": 6.043}, "sites": [["Sr", "16b", 0.0799, 0.1994, 0], ["Mg", "8a", 0, 0, 0.2696], ["Pd", "16b", 0.0826, 0.1274, 0.5067]], "relaxed_in": "r²SCAN", "starting_structure": "a calculated one, made by putting other elements into a structure from the Materials Project or the Crystallography Open Database and relaxing it with the learned potential PET-OMat"}, "ground_state": {"method": "r²SCAN", "program": "dft", "energy_above_hull_meV_per_atom": 9, "magnetic_order": "none"}, "notes_on_the_results": {"notes": ["The free electrons' plasma energy is 3.28 eV (3.6 along a, 3.2 along b and 3.0 along c). The plasmon is given for light polarised along a, where the crystal conducts best. With the transitions between bands, the lowest plasmon lies at 6.53 eV, where that polarisation's ε₁ rises through zero and ε₂, with the free electrons' part, is 1.2. By axis, the lowest plasmons are: 6.53 eV along a, 6.96 eV (a zero at 0.31 eV is too damped) along b and 7.04 eV (a zero at 0.40 eV is too damped) along c.", "Up to 8 eV, the mean ε₂ of the transitions between bands has local peaks of 80 at 0.4 eV and 6.5 at 3.1 eV. For light polarised along a, the ε₂ of the transitions between bands is already over 1 at 0.3 eV, the lowest energy that is looked at, so no onset is given. A clear window, in which it stays under 1 just above the plasmon, is looked for only where the plasmon lies under 5 eV.", "At 633 nm, depending on the polarisation, it reflects 67% along a, 70% along b and 60% along c, a contrast of 10 points.", "The absorption of a small sphere of it in water has no strong, clear peak between 0.5 and 5 eV, but rises to 120 μm² per μm³ by 5 eV. The sphere's plasmon needs ε₁ near −3.5 and a small ε₂.", "From 2.72 eV to 4.13 eV, ε₁ is negative for one polarisation and positive for another, and that is the widest of several such stretches. But to count as hyperbolic it has to be larger in size than ε₂ in both, and no such range is 0.05 eV wide. Within that stretch it comes nearest at 3.84 eV, where ε is −1.3 + 4.7i along a, −1.6 + 5.3i along b and 1.8 + 6.4i along c.", "The remaining notes are on the crystal's structure and ground state.", "Another structure of this formula, one built by analogy with a form of Ca₂MgPd₂, in space group Immm, lies 5 meV per atom below the crystal."]}, "run_times": {"this_property": ["r²SCAN single point with independent-particle optics (10 atoms, 240 k-points, 120-point k-mesh for the optics, 180 bands, k·p interpolation between the k-points): 2.6 min on 4 vCPUs (AMD EPYC)."]}}